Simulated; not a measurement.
{"formula": "Bi2O2Se", "space_group": "C2/c", "property": "point defect", "of": {"defect": "Se on O's site"}, "method": {"name": "r²SCAN+rVV10 supercell at one k-point, searched from several starting structures in PBEsol, corrected for its size, and set against HSE06's band edges", "program": "VASP 6.6.1, with our DFT code for the band edges and the permittivity, and pydefect 0.10.1 for the correction"}, "notes": ["Charges from +4 to −2 were calculated, in a supercell of 50 atoms whose images lie 9.7 Å apart. There, at one mean-value k-point, away from Γ, VASP relaxed 23 defect structures with PBEsol, and then, with r²SCAN+rVV10, the best at each charge that the defect held. A relaxation stops, often at its first step in the second functional, once it is predicted to gain under 4 meV more in the first or 8 meV in the second, and that gain is counted. One that runs out of steps may have up to 50 meV left. The size correction (after Kumagai and Oba) uses a static permittivity of 26 to 99 by axis.", "An electron that might trap itself beside it wasn't sought. Only the nearest neighbours are listed, so longer bonds may be left out.", "The remaining notes are on the crystal's structure and ground state.", "Without spin–orbit coupling, the gap in r²SCAN+rVV10 of a compound of Pb, Bi or Po can be far wider than the real one, as it is in PbTe and Bi₂Te₃.", "With spin–orbit coupling a gap in r²SCAN+rVV10 is usually too narrow, so it needn't be nearer the real one than the gap without."], "caution": "Some of these results are doubtful; see the notes after them.", "structure": {"cell": {"a": 9.985, "b": 6.789, "c": 6.963, "beta": 123.51}, "sites": [["Bi", "8f", 0.1355, 0.1845, 0.1679], ["O", "8f", 0.1146, 0.0965, 0.4808], ["Se", "4e", 0, 0.576, 0.25]], "relaxed_in": "r²SCAN+rVV10", "starting_structure": "a calculated one from the Alexandria database"}, "values": {"stable_charges": null, "transition_levels": null, "formation_energy_with_fermi_level_at_valence_band_top_eV": null, "formation_energy_with_fermi_level_in_mid_gap_eV": null}, "ground_state": {"method": "r²SCAN+rVV10", "program": "our DFT code", "energy_above_hull_meV_per_atom": 127, "magnetic_order": "none"}, "notes_on_the_results": {"notes": ["The band edges are HSE06's, by our DFT code, 1.6 eV apart. Aligned by the mean electrostatic potential, HSE06's valence-band top lies 0.26 eV below r²SCAN+rVV10's, and its conduction-band bottom 0.09 eV above r²SCAN+rVV10's, whose gap is 1.26 eV with the supercell's settings. These values leave out spin–orbit coupling, which narrows the ground state's gap by 0.18 eV. Unless it is said below, a deep level stays put while those edges move, so its depth changes by that edge's shift.", "The defect's levels aren't settled, since at a charge of +4 and +2 the whole cell rearranged. Started from the same rearrangement, the perfect supercell gains nothing that matters in PBEsol, so the rearrangement is the defect's own, and reaches too far for this cell.", "The study goes on without counting those runs of the defect, so none of the numbers below is settled. That leaves no calculated state at a charge of +4, though one there may be stable. It may lie far lower, so any formation energy below may be far too high, and any charge beyond those that were calculated is a guess. As the Fermi level rises through the gap, the defect's charge goes from +2 to 0. (+2/0) lies 0.72 eV above the valence-band top and 0.89 eV below the conduction-band bottom. It takes more than one electron at once (negative U), and there the charge +1 lies 0.15 eV higher.", "At a charge of 0, it has 4 Bi at 2.75 to 2.98 Å, 3 O at 3.15 to 3.32 Å and 1 Se at 3.28 Å, where O had 4 Bi at 2.19 to 2.77 Å, 3 O at 2.73 to 3.31 Å and 1 Se at 3.43 Å, and lies 0.7 Å off the site. At a charge of +2, it has 1 Se at 2.36 Å and 2 Bi at 2.79 to 2.85 Å, where O had 3 Bi at 2.19 to 2.38 Å (of which 1 Bi is now 3.75 Å away), and lies 1.3 Å off the site.", "Formation energy, not settled: 1.09 eV with the Fermi level in mid-gap (−0.34 eV at the valence-band top and 1.09 eV at the conduction-band bottom), under the conditions of growth that favour the defect most, with chemical potentials, counted from the elements at 0 K, of −0.11 eV for Se and −1.61 eV for O, in equilibrium with solid Bi₂O₃ from the Materials Project and solid Bi₂OSe₂ from the Materials Project. Where the energy is below zero, the defect would form until it had moved the Fermi level. These energies put the crystal 56 meV per atom above its competing phases of other formulas, so it is taken as level with them, which narrows the chemical potentials' range or fixes them.", "At a charge of +1 the defect can capture a hole from the valence-band top, which frees 0.86 eV. Its luminescence isn't settled, since its levels aren't, so these numbers are only for information. The atoms then move, by 14.5 amu^½ Å in mass-weighted distance, and give 0.66 eV to phonons, so the emission peaks at 0.20 eV. Of that relaxation, 0.08 eV is the correction for the cell's size, mostly for the ions' polarisation beyond it. The motion and its forces are only those within the cell. By the forces that set off that motion, the phonons' mean energy is 11 meV, and so the Huang–Rhys factor is 62. That makes the band 0.20 eV wide at half its height in the cold, and 0.44 eV at 300 K. The two states' parabolas cross 0.02 eV up, which is the classical barrier to capture without light. Any error in HSE06's gap passes into these energies. This capture is at the level (+2/+1), 0.86 eV above the valence-band top and 0.75 eV below the conduction-band bottom. That isn't among the levels above, since the state at a charge of +1 misses being stable by 0.15 eV where it comes nearest. In that state, with one unpaired electron and 62% of the atoms' spin on two Se, it has 4 Bi at 2.73 to 2.97 Å and 3 O at 3.17 to 3.32 Å, where O had 4 Bi at 2.19 to 2.77 Å and 3 O at 2.73 to 3.31 Å, and lies 0.6 Å off the site.", "At a charge of +4 and +2 at least one starting structure didn't settle, or rearranged the whole cell, and is left out.", "These further numbers aren't settled. States at a charge of +4 and +2 aren't counted, since the whole cell rearranged. If they are counted, then by r²SCAN+rVV10's own states, at +4, +3, +2, +1 and 0, (+4/+2) lies 0.43 eV above the valence-band top, and (+2/0) lies 0.63 eV below the conduction-band bottom. The formation energy in mid-gap is then 0.74 eV, under the conditions of growth that favour the defect most.", "The remaining notes are on the crystal's structure and ground state.", "The crystal lies 127 meV per atom above another structure of this formula, one from the Materials Project in space group I4/mmm."], "on_the_method": {"known_error": "This sort of defect wasn't checked systematically, but donors' levels deeper than 0.1 eV were 0.4 eV from measured ones on average, and anion vacancies' 0.6 eV; formation energies were 0.5 eV off for Schottky and Frenkel pairs, nearly all in halides, and a like calculation of neutral oxygen vacancies was 0.8 eV off."}}, "run_times": {"this_property": ["Our DFT code, r²SCAN single point, 2 runs (10 atoms): 6 s (48 k-points) and 16 s (6×6×6 k-mesh) on 4 vCPUs (AMD EPYC).", "Our DFT code, r²SCAN single point with band energies, 3 runs (10 atoms, 48 k-points): from 7 s (bands at 48 k-points) to 12 s (bands at 98 k-points) on 4 vCPUs (AMD EPYC), summing to 26 s.", "Our DFT code, HSE06 single point with band energies (10 atoms, 80 k-points, bands at 8 k-points): 2.4 min on 16 vCPUs (AMD EPYC).", "Our DFT code, r²SCAN single point with band energies (10 atoms, 100 k-points, bands at 4 k-points): 19 s on 4 vCPUs (AMD EPYC).", "Our DFT code, r²SCAN DFPT Γ-point phonons, permittivity and Born charges with their ground state (10 atoms, 80 k-points, further k-points of its own for the field's response): 72 s on 16 vCPUs (AMD EPYC).", "pydefect, finite-size charge corrections, 27 runs: 2 to 4 s each on 4 vCPUs, summing to 71 s.", "Its runs, timed or not, include those on the perfect crystal, and any on an element, but not those behind its hull of competing phases."]}}